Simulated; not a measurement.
{"series": "Ions by the loss of SMe2 from MCl5(SMe2), in the gas", "what_changes": "the central atom, M", "about": "These values are gathered from the members' own records, and the series may have further members that aren't given here. A pair of members is compared in the methods that have both. The methods disagree on it if two put it in opposite orders, each by more than any stated margin, and it's otherwise too close to tell if one is within that margin. Signs are counted likewise. A percentage is null where the mean size is within the margin. Agreement between methods doesn't show that they're right.", "quantities": [{"quantity": "the threshold at 0 K of dissociative ionisation, in eV", "methods_and_checks": ["A threshold is the least energy that an electron has to bring for the parts at rest, with no barrier or resonance calculated, and a negative one means that the step gives out energy. Single points in PySCF, in a triple-zeta basis with diffuse functions (quadruple zeta for CCSD(T)), on ωB97X-D3(BJ) structures, with a shared spin–orbit shift and, unless the value is vertical, zero-point energy. A member may never have been made. Each ion has the lowest form that any start reached. Other isomers weren't searched for, and may lie lower. The check that follows covers only the members that are marked as within it. On 16 measured thresholds of dissociative ionisation (of halomethanes, three hydrides and three carbonyls), ωB97M-V is off by a mean of 0.25 eV (2.1%), which passes the limit of 3% that was set beforehand, as do its trends."], "members": [{"member": "e⁻ + NbCl5(SMe2) → NbCl5⁺ + Me2S + 2 e⁻", "ωB97M-V": 11.06, "PBE0-D3(BJ)": 10.93, "r²SCAN-D4": 10.84, "B2GP-PLYP-D3(BJ)": 11.14}, {"member": "e⁻ + TaCl5(SMe2) → TaCl5⁺ + Me2S + 2 e⁻", "ωB97M-V": 11.24, "PBE0-D3(BJ)": 11.1, "r²SCAN-D4": 10.99, "B2GP-PLYP-D3(BJ)": 11.33}, {"member": "e⁻ + MoCl5(SMe2) → MoCl5⁺ + Me2S + 2 e⁻", "ωB97M-V": 10.29, "PBE0-D3(BJ)": 10.08, "r²SCAN-D4": 9.74, "B2GP-PLYP-D3(BJ)": 9.87}, {"member": "e⁻ + WCl5(SMe2) → WCl5⁺ + Me2S + 2 e⁻", "ωB97M-V": 9.79, "PBE0-D3(BJ)": 9.58, "r²SCAN-D4": 9.3, "B2GP-PLYP-D3(BJ)": 9.54}], "agreement": {"margin": 0.05, "all methods": {"on_each_member's_sign": {"agree": 4, "disagree": 0}, "on_each_pair's_order": {"agree": 6, "disagree": 0}}, "PBE0-D3(BJ) against ωB97M-V": {"on_each_member's_sign": {"agree": 4, "disagree": 0}, "on_each_pair's_order": {"agree": 6, "disagree": 0}, "mean_difference": -0.172, "mean_absolute_difference_as_percent_of_the_mean_size": 1.6, "mean_absolute_difference_in_changes_between_members_as_percent_of_their_mean_size": 6.1}, "r²SCAN-D4 against ωB97M-V": {"on_each_member's_sign": {"agree": 4, "disagree": 0}, "on_each_pair's_order": {"agree": 6, "disagree": 0}, "mean_difference": -0.377, "mean_absolute_difference_as_percent_of_the_mean_size": 3.6, "mean_absolute_difference_in_changes_between_members_as_percent_of_their_mean_size": 24.0}, "B2GP-PLYP-D3(BJ) against ωB97M-V": {"on_each_member's_sign": {"agree": 4, "disagree": 0}, "on_each_pair's_order": {"agree": 6, "disagree": 0}, "mean_difference": -0.125, "mean_absolute_difference_as_percent_of_the_mean_size": 2.0, "mean_absolute_difference_in_changes_between_members_as_percent_of_their_mean_size": 36.3}}}, {"quantity": "the threshold at 0 K of dissociative attachment, with the electron on what remains, in eV", "methods_and_checks": ["A threshold is the least energy that an electron has to bring for the parts at rest, with no barrier or resonance calculated, and a negative one means that the step gives out energy. Single points in PySCF, in a triple-zeta basis with diffuse functions (quadruple zeta for CCSD(T)), on ωB97X-D3(BJ) structures, with a shared spin–orbit shift and, unless the value is vertical, zero-point energy. A member may never have been made. Each ion has the lowest form that any start reached. Other isomers weren't searched for, and may lie lower. Thresholds of attachment aren't checked against measurements."], "members": [{"member": "e⁻ + NbCl5(SMe2) → NbCl5⁻ + Me2S", "ωB97M-V": -2.56, "PBE0-D3(BJ)": -2.26, "r²SCAN-D4": -2.13, "B2GP-PLYP-D3(BJ)": -2.08}, {"member": "e⁻ + TaCl5(SMe2) → TaCl5⁻ + Me2S", "ωB97M-V": -1.79, "PBE0-D3(BJ)": -1.52, "r²SCAN-D4": -1.44, "B2GP-PLYP-D3(BJ)": -1.38}, {"member": "e⁻ + MoCl5(SMe2) → MoCl5⁻ + Me2S", "note": "ωB97M-V lies 0.38 eV outside the other functionals' range for this value, so the main value is unsure. In smaller compounds of transition metals where it did so, CCSD(T) usually lay towards the others.", "ωB97M-V": -3.56, "PBE0-D3(BJ)": -3.19, "r²SCAN-D4": -3.03, "B2GP-PLYP-D3(BJ)": -2.99}, {"member": "e⁻ + WCl5(SMe2) → WCl5⁻ + Me2S", "note": "ωB97M-V lies 0.34 eV outside the other functionals' range for this value, so the main value is unsure. In smaller compounds of transition metals where it did so, CCSD(T) usually lay towards the others.", "ωB97M-V": -2.61, "PBE0-D3(BJ)": -2.27, "r²SCAN-D4": -2.16, "B2GP-PLYP-D3(BJ)": -2.14}], "agreement": {"margin": 0.05, "all methods": {"on_each_member's_sign": {"agree": 4, "disagree": 0}, "on_each_pair's_order": {"agree": 5, "disagree": 0, "too_close_to_tell": 1}}, "PBE0-D3(BJ) against ωB97M-V": {"on_each_member's_sign": {"agree": 4, "disagree": 0}, "on_each_pair's_order": {"agree": 5, "disagree": 0, "too_close_to_tell": 1}, "mean_difference": 0.32, "mean_absolute_difference_as_percent_of_the_mean_size": 12.2, "mean_absolute_difference_in_changes_between_members_as_percent_of_their_mean_size": 6.3}, "r²SCAN-D4 against ωB97M-V": {"on_each_member's_sign": {"agree": 4, "disagree": 0}, "on_each_pair's_order": {"agree": 5, "disagree": 0, "too_close_to_tell": 1}, "mean_difference": 0.44, "mean_absolute_difference_as_percent_of_the_mean_size": 16.7, "mean_absolute_difference_in_changes_between_members_as_percent_of_their_mean_size": 10.4}, "B2GP-PLYP-D3(BJ) against ωB97M-V": {"on_each_member's_sign": {"agree": 4, "disagree": 0}, "on_each_pair's_order": {"agree": 5, "disagree": 0, "too_close_to_tell": 1}, "mean_difference": 0.482, "mean_absolute_difference_as_percent_of_the_mean_size": 18.3, "mean_absolute_difference_in_changes_between_members_as_percent_of_their_mean_size": 9.1}}}]}